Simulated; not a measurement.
{"formula": "Rb4La3AcSe8", "space_group": "R-3m", "property": "orbital make-up of the electronic states", "method": {"name": "r²SCAN+rVV10, with Löwdin's projections of the states", "program": "our DFT code", "known_error": "In our tests on 61 crystals, our DFT code and VASP agreed within 0.05 eV on a centre and 1 point on a share nine times in ten, but another choice of orbitals often changes a share by 10 to 60% of itself, and typically moves a centre by 0.1 eV, or by 0.3 for an early metal's d and 0.7 for a metal's p."}, "notes": ["Our DFT code projects the states on free atoms' orbitals, made orthogonal by Löwdin's method, and our own script averages over energy, so counts and shares are approximate.", "A shell's centre is the mean energy of the middle 80% of its filled states, over all its element's atoms, and its marks are the means around their 10% and 90% points. Its count includes its share of the bonds, so a formally empty shell has one too.", "Energies are from the valence-band top, and states are counted down to −12 eV, or −17 for Rb 4p, La 5d, Ac 6d and Se 4p. A shell may have gaps between its marks, so its centre is a mean and needn't be a level. Weight in a distant band can pull a mark far out, and the centre too.", "The shares of the highest filled and the lowest empty state are means over any states that are degenerate with them. Those within 0.3 eV can differ, since a flatter band nearby can outweigh that state.", "The rest of the states lies in shells that aren't named, such as most elements' outer s, or in no orbital, as between the atoms. Most metals' empty p shells aren't projected on, so their neighbours' counts and shares take in part of that weight.", "The d shells of La and Ac are wide enough to take in part of the neighbours' states, so their weight in the filled states can be too high.", "The f shell of La is empty in the free atom, so its count is mixed in from other states, and its weight in the filled states depends much on the projection.", "The f shell of Ac is empty in the free atom, so its count is mixed in from other states, and its weight in the filled states depends much on the projection.", "r²SCAN puts the empty f levels of La too low, so their share of the lowest empty states can be too high.", "These states are calculated without spin–orbit coupling, which would split Rb 4p and Se 4p.", "The remaining notes are on the crystal's structure and ground state.", "The gap in r²SCAN+rVV10 is typically 20 to 30% too narrow, by our tests.", "With spin–orbit coupling a gap in r²SCAN+rVV10 is usually too narrow, so it needn't be nearer the real one than the gap without."], "structure": {"cell": {"a": 8.952, "c": 23.664}, "sites": [["Rb", "3a", 0, 0, 0], ["Rb", "9e", 0.5, 0, 0], ["La", "9d", 0.5, 0, 0.5], ["Ac", "3b", 0, 0, 0.5], ["Se", "6c", 0, 0, 0.2346], ["Se", "18h", 0.1633, 0.8367, 0.0976]], "relaxed_in": "r²SCAN+rVV10", "starting_structure": "a calculated one from the Alexandria database"}, "values": {"filled_shells": {"Rb 4p": {"electrons_per_atom": 6.0, "centre_eV": -10.02, "lower_mark_eV": -10.4, "upper_mark_eV": -9.8}, "La 5d": {"electrons_per_atom": 1.7, "centre_eV": null, "lower_mark_eV": null, "upper_mark_eV": -0.7}, "La 4f": {"electrons_per_atom": 0.2, "centre_eV": -0.53, "lower_mark_eV": -2.9, "upper_mark_eV": -0.2}, "Ac 6d": {"electrons_per_atom": 1.8, "centre_eV": null, "lower_mark_eV": null, "upper_mark_eV": -0.7}, "Ac 5f": {"electrons_per_atom": 0.5, "centre_eV": -1.91, "lower_mark_eV": -10.7, "upper_mark_eV": -0.2}, "Se 4p": {"electrons_per_atom": 4.9, "centre_eV": -0.98, "lower_mark_eV": -1.9, "upper_mark_eV": -0.3}}, "shares_within_0.3_eV_of_the_valence_band_top_percent": {"Se 4p": 90, "La 4f": 3, "Ac 5f": 2, "La 5d": 1, "the rest": 3}, "shares_within_0.3_eV_of_the_conduction_band_bottom_percent": {"La 5d": 57, "Ac 6d": 15, "Se 4p": 7, "La 4f": 4, "the rest": 17}, "shares_of_the_highest_filled_state_percent": {"Se 4p": 90, "La 4f": 6, "Ac 5f": 3, "the rest": 2}, "shares_of_the_lowest_empty_state_percent": {"La 5d": 62, "Ac 6d": 13, "Se 4p": 7, "the rest": 18}}, "ground_state": {"method": "r²SCAN+rVV10", "program": "our DFT code", "energy_above_hull_meV_per_atom": 2, "magnetic_order": "none"}, "notes_on_the_results": {"notes": ["Part of La 5d lies far down, among the s bands, which pull its lower mark down to −10.0 eV, and can pull its centre too, which comes out at −2.06 eV, so neither is given as a value.", "Part of Ac 6d lies far down, among the s bands, which pull its lower mark down to −11.2 eV, and can pull its centre too, which comes out at −2.67 eV, so neither is given as a value.", "The highest energy at which Rb 4p holds most of the states is −9.61 eV, and the next band begins 7.20 eV above that."]}, "run_times": {"this_property": ["Our DFT code, r²SCAN+rVV10 single point with density of states (16 atoms, 4×4×4 k-mesh, 8×8×8 k-mesh for the density of states): 64 s on 16 vCPUs (Intel Xeon)."]}}